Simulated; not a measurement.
{"formula": "CsPaMoO6", "space_group": "Imma", "property": "effective masses", "method": {"name": "r²SCAN without spin–orbit coupling or phonons, as the bare bands' conductivity masses, averaged over each edge's carriers at 300 K", "program": "The DFT code and BoltzTraP2 26.3.1"}, "notes": ["A carrier's mass is the harmonic mean over directions.", "The distance to the next band is the least at one k-point, among the states within 0.1 eV of the edge.", "In reality an actinide's 5f bands are much changed by spin–orbit coupling and by correlation, which are left out, so the figures for any edge that is made of them are only a rough guide.", "Coordinates of k are in the reciprocal axes of the conventional cell.", "The remaining notes are on the crystal's structure and ground state.", "Few compounds of Pa have been made, so a missing competing phase is likelier than usual.", "Where empty 5f levels set the gap, that in r²SCAN can be far narrower than a hybrid functional's, and we haven't tested it against measurement.", "With spin–orbit coupling a gap in r²SCAN is usually too narrow, so it needn't be nearer the real one than the gap without."], "caution": "Some of these results are doubtful; see the notes after them.", "values": {"electron_mass_mₑ": 1.1, "electron_masses_by_direction_mₑ": {"along a": 0.71, "along c": 1.3, "along b": 2.4}, "electron_density_of_states_mass_mₑ": 2.0, "effective_density_of_conduction_states_at_300_K_per_cm3": 7.2e+19, "conduction_bottom_at": "zone-boundary point k = (0, 0, 1)", "distance_to_the_next_conduction_band_eV": 0.04, "hole_mass_mₑ": 3.1, "hole_masses_by_direction_mₑ": {"along b": 2.0, "along a": 4.1, "along c": 4.7}, "hole_density_of_states_mass_mₑ": 5.8, "effective_density_of_valence_states_at_300_K_per_cm3": 3.5e+20, "valence_top_at": "zone-boundary point k = (0, 0.5, 0.5)", "distance_to_the_next_valence_band_eV": 0.0}, "structure": {"cell": {"a": 7.445, "b": 7.907, "c": 10.846}, "sites": [["Cs", "4e", 0, 0.25, 0.6118], ["Pa", "4a", 0, 0, 0], ["Mo", "4c", 0.25, 0.25, 0.25], ["O", "4e", 0, 0.25, 0.292], ["O", "4e", 0, 0.25, 0.9229], ["O", "16j", 0.2076, 0.0791, 0.1299]], "relaxed_in": "r²SCAN", "starting_structure": "a calculated one from the Alexandria database"}, "ground_state": {"method": "r²SCAN", "program": "dft", "energy_above_hull_meV_per_atom": 78, "magnetic_order": "none"}, "notes_on_the_results": {"on_the_method": {"known_error": "We have no test on bands as narrow as its holes', whose masses depend strongly on the functional, and whose real carriers often hop as small polarons."}}, "run_times": {"this_property": ["r²SCAN single point with band energies, 5 runs (18 atoms, 3×3×3 k-mesh): from 8 s (bands at 38 k-points) to 52 s (bands at 320 k-points) on 16 vCPUs (Intel Xeon), summing to 2.1 min.", "BoltzTraP2, band interpolation and Boltzmann transport (18 atoms, 6 bands, 492 irreducible k-points): 5 s on 4 vCPUs (Intel Xeon).", "Together these used 35 vCPU-minutes."]}}